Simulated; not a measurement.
{"material": "amorphous SiO₂/largely crystalline HfO₂ with an oxide layer of 75% P and 25% In", "family": "dipole layers between amorphous silica and largely crystalline hafnia", "design": {"dopant": "P", "codopant": "In", "share": 25}, "added_cations_1e14_per_cm2": {"In": 1.81, "P": 5.44}, "method": "Learned potentials made this structure. NEP89 quenched the two films, and PET-MAD relaxed them, and then, with every mass set to 25 u, melted the middle of the stack at 5000 K, held it at 3200 K for 4.5 ps, cooled it to 1400 K in 9 ps and then to 100 K, and relaxed it. r²SCAN at 500 eV (PAW, Γ point, dipole correction) then relaxed it for up to 12 steps, towards 0.12 eV/Å. Atoms tagged 0 stayed where the potentials put them, and those tagged 2 moved as one body. The undoped stacks' and crystalline oxides' values were calculated beforehand in the DFT code, with the same PAW files. A threshold shift is the vacuum step of a blank, which is the same stack with a layer of HfO₂, less this stack's. In trials with P alone, no chain of bonds joined the silica to the hafnia in 3 of 16 cells. The shift of such a cell is that of two separate faces with the oxide between them, and not of a bonded gate stack.", "check_against_measurements": "This method missed its check: for six elements, differences between mean shifts were 0.32 V off, where 0.25 was allowed and predicting no change gives 0.44. That supports a large change's direction, and not its size. The other quantities are unchecked. No measured shift was compared for In. No measured shift was compared for P.", "limits": "There is no silicon channel, gate metal or fixed charge, and the layer was put at the interface by hand. The potentials have no explicit long-range electrostatics. PET-MAD's energies favour large dipoles more than r²SCAN's do, so it probably exaggerates differences between layers. The slab's free faces can set its gap. The melt's height is fixed by an assumed volume for each oxide, which the added thickness mostly repeats.", "note": "This is one small glass. Its step scatters from glass to glass by 0.6 to 1.2 V, depending on the layer, so only the mean of many is a prediction. A state's shares are as the DFT code divides it among the atoms, and another division would give other shares.", "zero_of_the_shifts": "The blank only adds HfO₂ to HfO₂, which should shift nothing, yet its vacuum step lies 0.26 ± 0.05 V from that of the stack with no layer, for an unknown cause. So the zero of these shifts is unsure by about that much, and those from the blank were mostly more negative than the measured ones.", "threshold_shift_of_all_cells_V": {"mean": -0.354, "standard_error": 0.098, "cells": 124, "mean_from_the_stack_with_no_layer": -0.081}, "r2SCAN": {"vacuum_step_hafnia_less_silica_eV": -0.758, "slab_gap_eV": 3.514, "highest_filled_state_shares": {"O": 0.95, "Si": 0.0, "Hf": 0.04, "P": 0.0, "In": 0.0}, "lowest_empty_state_shares": {"O": 0.55, "Si": 0.02, "Hf": 0.05, "P": 0.03, "In": 0.36}, "threshold_shift_V": -1.186, "largest_force_left_eV_per_angstrom": 0.103, "dopants": {"In": {"effective_coordination_number": 4.42, "oxygen_bond_angstrom": 2.096, "share_of_its_oxygens_on_Si": 0.29, "share_of_its_oxygens_on_Hf": 0.29}, "P": {"effective_coordination_number": 3.92, "oxygen_bond_angstrom": 1.531, "share_of_its_oxygens_on_Si": 0.26, "share_of_its_oxygens_on_Hf": 0.43}}, "Si_O_Si_bridges": 43, "oxygens_on_one_Si": 10, "O_O_bonds": 0}, "structure_from_the_learned_potentials": {"cell_angstrom": [10.5, 10.5, 30.0], "elements": "O O O O O Si Si O Si Si Si Si O O O O O O Si O O O Si O Si Si O Si Si O O O O O O Si O O O O Si O O O O Si Si Si O O O Si Si Si O O O O O O O Si O O O Si O O Si Si O O Hf Hf O Hf Hf O Hf O O O O O Hf O O O O Hf O O Hf Hf Hf Hf Hf O Hf O O Hf Hf O O O O O O O O Hf O O Hf O Hf O O O O O Hf O O Hf O O O O O Hf O O O O Hf O Hf O O O Hf O P P O O O O P O O In O O O O P O P O O P O O O O In O", "tags": "11100010101011010011110001001100010111001110101101010011110111000111000021212112221112111112212111112221211122222222222121111112212221112112122211111111111111111111111111", "positions_angstrom": [[7.273, 0.491, 9.802], [1.113, 7.835, 9.609], [8.909, 10.204, 13.885], [3.056, 2.138, 5.235], [9.836, 2.84, 7.528], [6.588, 8.017, 8.485], [7.314, 10.028, 13.73], [6.633, 6.939, 7.281], [2.663, 8.203, 9.224], [5.746, 5.693, 6.793], [6.22, 3.613, 11.07], [9.728, 3.36, 5.974], [9.705, 9.91, 10.349], [0.825, 9.935, 14.221], [7.892, 8.933, 8.33], [1.99, 10.356, 11.08], [4.562, 0.267, 6.403], [6.863, 2.815, 7.468], [7.685, 6.318, 10.661], [6.373, 0.463, 14.601], [6.617, 2.207, 11.798], [6.56, 7.204, 9.896], [1.737, 2.535, 6.069], [1.404, 1.349, 7.145], [3.181, 6.99, 6.648], [0.198, 6.481, 9.78], [0.522, 5.616, 8.477], [4.098, 9.515, 7.269], [9.979, 5.902, 14.95], [3.599, 9.18, 12.926], [2.936, 9.624, 8.421], [5.341, 8.984, 8.158], [10.031, 4.957, 6.099], [0.521, 6.558, 16.023], [1.696, 6.51, 6.247], [0.45, 0.388, 10.861], [3.56, 8.364, 10.555], [1.742, 7.202, 12.836], [3.284, 7.019, 8.283], [5.412, 4.876, 8.154], [3.492, 9.764, 11.399], [0.522, 1.544, 9.692], [7.392, 4.701, 10.7], [1.871, 3.975, 6.837], [5.104, 4.525, 11.769], [6.883, 3.196, 5.873], [1.244, 5.674, 12.55], [4.078, 4.975, 12.895], [3.531, 8.483, 6.146], [2.54, 4.706, 12.508], [0.426, 2.668, 5.113], [3.148, 7.724, 13.492], [5.512, 3.273, 8.268], [0.095, 1.511, 8.101], [9.091, 6.686, 9.942], [7.696, 6.889, 12.198], [0.577, 5.636, 11.099], [10.494, 0.905, 12.343], [6.562, 4.777, 5.744], [4.731, 0.289, 11.046], [6.963, 10.132, 12.171], [8.563, 10.169, 9.164], [9.449, 0.382, 8.003], [4.343, 6.039, 6.068], [8.344, 2.953, 5.266], [6.343, 0.697, 11.146], [5.505, 2.902, 9.798], [2.872, 7.778, 15.077], [0.892, 5.282, 6.939], [4.426, 1.811, 6.026], [4.299, 2.592, 7.449], [5.72, 2.302, 5.178], [7.391, 1.83, 24.457], [0.206, 3.635, 20.576], [2.138, 0.687, 24.876], [10.255, 5.284, 17.772], [3.89, 1.837, 24.456], [5.666, 9.584, 21.286], [0.574, 10.291, 20.194], [2.135, 5.94, 24.884], [0.387, 3.09, 22.878], [9.138, 8.38, 24.826], [5.959, 7.132, 20.485], [0.48, 8.467, 19.385], [4.003, 3.563, 20.65], [5.642, 0.687, 24.88], [4.492, 0.296, 17.673], [2.444, 6.994, 20.974], [7.476, 3.089, 19.978], [7.526, 8.696, 20.663], [8.671, 6.985, 20.802], [0.385, 5.616, 23.07], [3.885, 7.09, 24.454], [6.687, 1.736, 21.145], [9.138, 9.748, 23.347], [6.984, 5.627, 16.902], [7.291, 5.429, 20.161], [5.626, 4.499, 21.262], [8.62, 1.901, 18.768], [10.286, 1.686, 20.286], [9.135, 5.938, 24.887], [0.387, 1.833, 24.457], [5.639, 9.752, 23.351], [7.534, 0.5, 19.934], [5.637, 5.943, 24.883], [7.454, 9.965, 16.817], [9.545, 8.615, 16.665], [2.112, 4.005, 21.216], [7.39, 0.365, 23.059], [5.637, 3.129, 24.831], [9.139, 3.125, 24.839], [2.137, 9.754, 23.348], [2.134, 8.382, 24.82], [0.387, 8.342, 22.867], [7.388, 7.088, 24.456], [0.387, 0.369, 23.061], [9.137, 4.498, 23.364], [7.397, 3.088, 22.878], [5.634, 8.383, 24.826], [8.06, 8.584, 18.708], [3.888, 8.342, 22.868], [5.907, 7.235, 16.687], [0.411, 7.217, 20.835], [6.112, 5.08, 18.554], [0.463, 5.566, 19.642], [6.075, 0.918, 16.51], [3.488, 3.838, 18.695], [7.392, 8.337, 22.87], [3.887, 5.615, 23.071], [2.105, 9.73, 21.283], [3.891, 0.368, 23.064], [5.638, 4.503, 23.362], [2.14, 3.128, 24.831], [3.791, 4.657, 16.311], [4.841, 1.84, 20.552], [7.356, 2.101, 17.287], [0.386, 7.09, 24.453], [8.438, 5.84, 18.376], [4.113, 8.046, 20.835], [9.136, 0.682, 24.877], [9.101, 4.469, 21.295], [7.39, 5.614, 23.07], [2.135, 4.501, 23.36], [3.89, 3.09, 22.874], [2.885, 4.728, 17.628], [8.658, 9.426, 17.595], [3.82, 8.872, 18.994], [9.042, 5.06, 15.964], [2.199, 0.428, 18.864], [2.606, 9.302, 16.99], [4.751, 3.646, 15.56], [6.937, 5.961, 14.442], [9.325, 9.603, 21.255], [0.94, 8.644, 15.811], [9.897, 3.48, 18.566], [6.153, 4.04, 15.879], [4.484, 2.217, 15.895], [10.21, 1.706, 14.738], [10.27, 0.524, 13.883], [0.23, 5.172, 13.712], [3.245, 10.085, 18.191], [4.261, 6.546, 13.235], [9.534, 0.088, 18.178], [7.636, 7.053, 13.744], [7.023, 8.432, 14.057], [1.521, 4.26, 17.219], [4.388, 3.918, 14.094], [9.139, 7.126, 14.196], [3.992, 7.589, 16.85], [2.927, 6.213, 17.968]]}, "structure_after_r2SCAN": {"cell_angstrom": [10.5, 10.5, 30.0], "elements": "O O O O O Si Si O Si Si Si Si O O O O O O Si O O O Si O Si Si O Si Si O O O O O O Si O O O O Si O O O O Si Si Si O O O Si Si Si O O O O O O O Si O O O Si O O Si Si O O Hf Hf O Hf Hf O Hf O O O O O Hf O O O O Hf O O Hf Hf Hf Hf Hf O Hf O O Hf Hf O O O O O O O O Hf O O Hf O Hf O O O O O Hf O O Hf O O O O O Hf O O O O Hf O Hf O O O Hf O P P O O O O P O O In O O O O P O P O O P O O O O In O", "tags": "11100010101011010011110001001100010111001110101101010011110111000111000021212112221112111112212111112221211122222222222121111112212221112112122211111111111111111111111111", "positions_angstrom": [[7.324, 0.494, 9.815], [1.153, 7.839, 9.626], [9.02, 10.302, 13.896], [3.056, 2.138, 5.235], [9.836, 2.84, 7.528], [6.588, 8.017, 8.485], [7.427, 10.113, 13.766], [6.633, 6.939, 7.281], [2.692, 8.209, 9.235], [5.746, 5.693, 6.793], [6.273, 3.647, 11.069], [9.728, 3.36, 5.974], [9.755, 9.907, 10.337], [0.932, 9.972, 14.196], [7.892, 8.933, 8.33], [2.054, 10.368, 11.043], [4.562, 0.267, 6.403], [6.863, 2.815, 7.468], [7.748, 6.344, 10.701], [6.516, 0.541, 14.679], [6.693, 2.242, 11.776], [6.627, 7.217, 9.906], [1.737, 2.535, 6.069], [1.404, 1.349, 7.145], [3.181, 6.99, 6.648], [0.28, 6.464, 9.819], [0.522, 5.616, 8.477], [4.098, 9.515, 7.269], [10.137, 6.032, 14.99], [3.701, 9.244, 12.902], [2.936, 9.624, 8.421], [5.341, 8.984, 8.158], [10.031, 4.957, 6.099], [0.718, 6.707, 16.003], [1.696, 6.51, 6.247], [0.506, 0.389, 10.843], [3.622, 8.382, 10.541], [1.888, 7.249, 12.901], [3.284, 7.019, 8.283], [5.412, 4.876, 8.154], [3.561, 9.791, 11.375], [0.542, 1.552, 9.68], [7.45, 4.73, 10.695], [1.871, 3.975, 6.837], [5.19, 4.562, 11.804], [6.883, 3.196, 5.873], [1.392, 5.72, 12.61], [4.242, 5.048, 12.988], [3.531, 8.483, 6.146], [2.692, 4.754, 12.658], [0.426, 2.668, 5.113], [3.297, 7.8, 13.527], [5.512, 3.273, 8.268], [0.095, 1.511, 8.101], [9.183, 6.682, 10.028], [7.758, 6.914, 12.236], [0.771, 5.654, 11.126], [10.582, 0.926, 12.318], [6.562, 4.777, 5.744], [4.801, 0.312, 11.016], [7.024, 10.198, 12.216], [8.59, 10.153, 9.171], [9.449, 0.382, 8.003], [4.343, 6.039, 6.068], [8.344, 2.953, 5.266], [6.405, 0.726, 11.16], [5.524, 2.943, 9.807], [3.089, 7.939, 15.116], [0.892, 5.282, 6.939], [4.426, 1.811, 6.026], [4.299, 2.592, 7.449], [5.72, 2.302, 5.178], [7.617, 2.064, 24.585], [0.432, 3.86, 20.689], [2.364, 0.921, 25.004], [10.47, 5.471, 17.866], [4.116, 2.071, 24.584], [5.876, 9.795, 21.41], [0.802, 10.509, 20.328], [2.361, 6.174, 25.012], [0.613, 3.324, 23.006], [9.364, 8.614, 24.954], [6.184, 7.345, 20.614], [0.703, 8.68, 19.546], [4.221, 3.779, 20.792], [5.868, 0.92, 25.008], [4.714, 0.402, 17.748], [2.667, 7.225, 21.118], [7.725, 3.338, 20.069], [7.744, 8.926, 20.796], [8.882, 7.209, 20.913], [0.611, 5.85, 23.197], [4.111, 7.324, 24.582], [6.916, 2.03, 21.265], [9.364, 9.982, 23.475], [7.202, 5.837, 17.02], [7.524, 5.658, 20.27], [5.861, 4.695, 21.383], [8.843, 2.1, 18.88], [10.524, 1.911, 20.374], [9.361, 6.172, 25.015], [0.613, 2.067, 24.585], [5.865, 9.985, 23.479], [7.774, 0.752, 20.108], [5.863, 6.176, 25.011], [7.73, 10.104, 16.847], [9.829, 8.754, 16.844], [2.328, 4.227, 21.341], [7.616, 0.599, 23.187], [5.863, 3.363, 24.959], [9.364, 3.359, 24.967], [2.363, 9.988, 23.476], [2.36, 8.616, 24.948], [0.613, 8.576, 22.995], [7.614, 7.321, 24.584], [0.613, 0.602, 23.189], [9.363, 4.731, 23.492], [7.623, 3.322, 23.006], [5.86, 8.617, 24.954], [8.259, 8.821, 18.83], [4.114, 8.576, 22.996], [6.137, 7.45, 16.765], [0.634, 7.41, 20.968], [6.326, 5.314, 18.663], [0.682, 5.781, 19.727], [6.296, 1.022, 16.602], [3.715, 4.066, 18.83], [7.618, 8.571, 22.998], [4.113, 5.849, 23.199], [2.339, 9.988, 21.406], [4.117, 0.602, 23.192], [5.864, 4.737, 23.489], [2.365, 3.362, 24.959], [4.024, 4.81, 16.418], [5.069, 2.066, 20.664], [7.546, 2.211, 17.408], [0.612, 7.323, 24.581], [8.667, 6.061, 18.475], [4.344, 8.268, 20.967], [9.362, 0.916, 25.005], [9.341, 4.699, 21.419], [7.616, 5.848, 23.198], [2.361, 4.735, 23.488], [4.115, 3.324, 23.002], [3.117, 4.92, 17.734], [8.902, 9.608, 17.702], [3.992, 9.036, 19.108], [9.225, 5.233, 16.058], [2.41, 0.605, 18.935], [2.797, 9.458, 17.073], [5.007, 3.804, 15.69], [7.067, 6.058, 14.516], [9.55, 9.83, 21.382], [1.157, 8.784, 15.855], [10.104, 3.69, 18.651], [6.397, 4.206, 16.038], [4.741, 2.371, 16.012], [10.402, 1.779, 14.698], [10.399, 0.579, 13.87], [0.338, 5.255, 13.749], [3.442, 10.234, 18.28], [4.417, 6.635, 13.259], [9.744, 0.295, 18.272], [7.758, 7.128, 13.782], [7.156, 8.513, 14.073], [1.754, 4.449, 17.325], [4.664, 4.073, 14.215], [9.266, 7.222, 14.202], [4.214, 7.786, 16.91], [3.159, 6.414, 18.034]]}, "run_times": ["melt and quench of 2 cells with the learned potential PET-MAD, 64 runs (170 atoms): 2,141 to 4,055 s each on 4 vCPUs (AMD EPYC, Intel Xeon).", "r²SCAN relaxation, 128 runs (170 atoms): 120 to 1,456 s each on 16 vCPUs (AMD EPYC, Intel Xeon).", "HSE06 single point, 4 runs (170 atoms): 403 to 1,291 s each on 16 vCPUs (AMD EPYC, Intel Xeon)."]}